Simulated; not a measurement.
{"formula": "Na2LiIrH6", "space_group": "P-3m1", "property": "spin–orbit splittings at the band edges", "method": {"name": "r²SCAN with spin–orbit coupling", "program": "dft", "known_error": "In our tests on 11 semiconductors with no atom heavier than tellurium, r²SCAN's split-off energies were typically 5% under the measured ones (in Carrier and Wei, arXiv:cond-mat/0403409), while its gaps are usually too narrow, and its spin splittings have had only one test against measurement (Sakano et al., arXiv:1205.3005)."}, "notes": ["The bands, and so the gap, were made self-consistent with spin–orbit coupling, with no atom moved.", "The crystal has an inversion, which with time reversal keeps every level twofold, so no band's spins are split.", "The remaining notes are on the crystal's structure and ground state.", "The gap in r²SCAN is typically 20 to 30% too narrow, by our tests.", "With spin–orbit coupling a gap in r²SCAN is usually too narrow, so it needn't be nearer the real one than the gap without."], "structure": {"cell": {"a": 5.199, "c": 4.993}, "sites": [["Na", "2d", "1/3", "2/3", 0.357], ["Li", "1a", 0, 0, 0], ["Ir", "1b", 0, 0, 0.5], ["H", "6i", 0.1496, 0.8504, 0.6986]], "relaxed_in": "r²SCAN", "starting_structure": "a calculated one from the Alexandria database"}, "values": {"r²SCAN_gap_without_the_coupling_eV": 3.61, "r²SCAN_gap_with_the_coupling_eV": 3.34, "valence_top_at": "K", "conduction_bottom_at": "L", "valence_spin_splitting_meV": 0, "valence_spin_splitting_coefficient_α_eV_Å": 0, "conduction_spin_splitting_meV": 0, "conduction_spin_splitting_coefficient_α_eV_Å": 0}, "ground_state": {"method": "r²SCAN", "program": "dft", "energy_above_hull_meV_per_atom": 0, "magnetic_order": "none"}, "notes_on_the_results": {"notes": ["Without the coupling, the valence edge at M has three levels within 375 meV. With it, the second pair of levels there lies 566 meV lower than the first, and the third 764 meV lower. The closest fit to one threefold level has a split-off energy of 612 meV, with the reverse of the coupling's sign in p orbitals. That doesn't count as a value, since levels so far apart may be unrelated, and fit by chance.", "Without the coupling, the conduction edge isn't a threefold level that lies clear of the other bands, so it gets no split-off energy."]}, "run_times": {"this_property": ["r²SCAN+SOC single point with band energies (10 atoms, 5×5×5 k-mesh, with a search for the band edges over many further k-points): 8 s on 16 vCPUs (Intel Xeon)."]}}